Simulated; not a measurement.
{"material": "amorphous SiO₂/largely crystalline HfO₂ with an oxide layer of 75% Sr and 25% Ta", "family": "dipole layers between amorphous silica and largely crystalline hafnia", "design": {"dopant": "Sr", "codopant": "Ta", "share": 25}, "added_cations_1e14_per_cm2": {"Sr": 5.44, "Ta": 1.81}, "method": "Learned potentials made this structure. NEP89 quenched the two films, and PET-MAD relaxed them, and then, with every mass set to 25 u, melted the middle of the stack at 5000 K, held it at 3200 K for 4.5 ps, cooled it to 1400 K in 9 ps and then to 100 K, and relaxed it. r²SCAN at 500 eV (PAW, Γ point, dipole correction) then relaxed it for up to 12 steps, towards 0.12 eV/Å. Atoms tagged 0 stayed where the potentials put them, and those tagged 2 moved as one body. The undoped stacks' and crystalline oxides' values were calculated beforehand in the DFT code, with the same PAW files. A threshold shift is the vacuum step of a blank, which is the same stack with a layer of HfO₂, less this stack's.", "check_against_measurements": "This method missed its check: for six elements, differences between mean shifts were 0.32 V off, where 0.25 was allowed and predicting no change gives 0.44. That supports a large change's direction, and not its size. The other quantities are unchecked. Measured with Sr alone, in other stacks: the most negative of five caps of unknown dose (Kirsch et al., Applied Physics Letters, 2008), whose shifts were 0.25 to 0.6 V in size (Sivasubramani et al., VLSI Symposium 2007).", "limits": "There is no silicon channel, gate metal or fixed charge, and the layer was put at the interface by hand. The potentials have no explicit long-range electrostatics. PET-MAD's energies favour large dipoles more than r²SCAN's do, so it probably exaggerates differences between layers. The slab's free faces can set its gap. The melt's height is fixed by an assumed volume for each oxide, which the added thickness mostly repeats.", "note": "This is one small glass. Its step scatters from glass to glass by 0.6 to 1.2 V, depending on the layer, so only the mean of many is a prediction. A state's shares are as the DFT code divides it among the atoms, and another division would give other shares.", "zero_of_the_shifts": "The blank only adds HfO₂ to HfO₂, which should shift nothing, yet its vacuum step lies 0.26 ± 0.05 V from that of the stack with no layer, for an unknown cause. So the zero of these shifts is unsure by about that much, and those from the blank were mostly more negative than the measured ones.", "threshold_shift_of_all_cells_V": {"mean": -0.908, "standard_error": 0.078, "cells": 128, "mean_from_the_stack_with_no_layer": -0.643}, "r2SCAN": {"vacuum_step_hafnia_less_silica_eV": -0.642, "slab_gap_eV": 3.551, "highest_filled_state_shares": {"Si": 0.02, "O": 0.95, "Hf": 0.01, "Ta": 0.0, "Sr": 0.01}, "lowest_empty_state_shares": {"Si": 0.0, "O": 0.44, "Hf": 0.55, "Ta": 0.01, "Sr": 0.0}, "threshold_shift_V": -0.73, "largest_force_left_eV_per_angstrom": 0.057, "dopants": {"Sr": {"effective_coordination_number": 5.71, "oxygen_bond_angstrom": 2.56, "share_of_its_oxygens_on_Si": 0.72, "share_of_its_oxygens_on_Hf": 0.52}, "Ta": {"effective_coordination_number": 5.01, "oxygen_bond_angstrom": 1.933, "share_of_its_oxygens_on_Si": 0.45, "share_of_its_oxygens_on_Hf": 0.55}}, "Si_O_Si_bridges": 37, "oxygens_on_one_Si": 22, "O_O_bonds": 0}, "structure_from_the_learned_potentials": {"cell_angstrom": [10.5, 10.5, 29.0], "elements": "Si Si Si O Si O Si O O O O Si Si Si Si O O Si O Si Si O O Si O Si O O Si O O Si O Si O Si Si O Si Si Si O O O O O O O O Si O O O O Si O O O O O O O O O O O O O O O O O O Hf Hf O O O O O O O O O Hf O O O O O O O O Hf O O O Hf O Hf O O Hf O Hf Hf Hf O O O Hf O O Hf Hf O O Hf O O Hf Hf O O O Hf Hf O O Hf Hf O Hf O O O O Hf Hf O O Hf O O O Ta Sr Sr O O O Sr O O Sr Sr O O O O Ta O Sr", "tags": "1011110001110111010111011010011010000100011100000101010010010000010101112111121121112221222121112212112211222222221122221121211112112121121212211111111111111111111", "positions_angstrom": [[3.32, 7.273, 11.179], [4.583, 10.281, 6.079], [5.736, 5.888, 10.893], [9.423, 0.115, 12.23], [4.545, 3.532, 16.332], [8.325, 4.156, 10.04], [7.96, 3.932, 8.465], [3.571, 0.845, 5.321], [2.392, 4.998, 7.583], [3.447, 3.061, 11.253], [5.913, 6.897, 9.635], [8.273, 8.946, 14.282], [2.43, 1.911, 5.838], [3.047, 10.175, 11.174], [4.911, 2.919, 10.486], [3.019, 0.503, 9.758], [4.439, 0.126, 7.682], [2.545, 2.112, 12.252], [9.932, 1.533, 7.337], [8.607, 5.336, 11.189], [9.549, 3.393, 16.212], [4.545, 6.426, 11.842], [4.771, 2.489, 8.86], [6.1, 7.059, 15.288], [5.355, 4.451, 10.349], [3.667, 1.329, 8.484], [3.078, 6.602, 9.725], [2.744, 3.464, 5.41], [8.448, 7.494, 6.636], [9.262, 3.037, 17.839], [3.515, 0.711, 12.329], [3.612, 7.319, 6.366], [2.175, 7.166, 12.301], [7.721, 10.218, 5.897], [0.664, 5.128, 5.717], [2.115, 6.365, 8.415], [6.062, 6.389, 8.105], [1.585, 9.672, 11.724], [2.249, 4.91, 5.958], [8.604, 1.15, 8.191], [9.87, 1.815, 5.734], [1.171, 1.694, 11.399], [7.463, 7.513, 14.414], [9.814, 8.443, 13.841], [9.361, 3.34, 5.396], [0.924, 1.578, 5.269], [7.606, 2.42, 8.006], [9.434, 7.773, 7.914], [8.337, 8.736, 5.595], [9.998, 7.502, 9.391], [4.711, 6.505, 7.244], [10.35, 8.968, 9.978], [7.852, 10.403, 7.51], [7.236, 9.958, 13.583], [9.651, 4.77, 6.14], [9.295, 4.494, 7.712], [0.682, 6.439, 9.109], [6.132, 10.405, 5.552], [3.072, 6.178, 5.31], [9.013, 6.726, 10.403], [4.128, 8.732, 5.78], [7.008, 7.414, 7.33], [8.808, 6.131, 5.805], [6.715, 4.896, 8.094], [2.352, 7.602, 7.376], [6.825, 6.555, 16.662], [8.712, 0.802, 5.154], [3.916, 8.819, 11.019], [2.51, 1.845, 7.465], [9.039, 0.872, 9.713], [7.076, 5.768, 11.746], [2.31, 2.691, 13.694], [8.613, 1.586, 23.773], [9.136, 6.62, 19.518], [3.556, 10.196, 19.522], [2.188, 7.005, 17.753], [6.98, 1.218, 16.816], [8.583, 3.337, 21.818], [1.887, 1.017, 19.846], [8.353, 4.21, 15.593], [0.928, 8.572, 23.846], [9.977, 4.862, 20.253], [4.212, 2.009, 16.946], [9.755, 8.547, 20.201], [4.737, 5.074, 22.302], [8.616, 8.578, 23.782], [8.58, 10.325, 21.826], [3.391, 9.871, 17.539], [5.857, 3.328, 22.006], [3.367, 1.579, 23.784], [8.586, 6.836, 21.817], [5.048, 8.325, 15.496], [0.613, 6.83, 22.017], [2.508, 2.937, 19.815], [8.595, 10.391, 18.803], [7.158, 2.458, 19.656], [3.368, 8.569, 23.773], [7.327, 6.827, 23.399], [4.547, 7.17, 17.988], [9.993, 5.082, 22.304], [9.896, 1.735, 20.204], [3.253, 4.542, 16.353], [7.321, 3.332, 23.399], [3.334, 6.808, 21.824], [3.27, 6.919, 19.588], [0.322, 10.242, 19.464], [9.993, 8.577, 22.315], [3.327, 10.331, 21.828], [3.328, 3.318, 21.819], [3.366, 5.065, 23.779], [9.994, 1.58, 22.311], [0.926, 1.58, 23.841], [0.924, 5.08, 23.836], [7.324, 10.329, 23.407], [1.549, 5.077, 17.546], [4.797, 5.514, 20.055], [0.605, 3.33, 22.02], [2.078, 10.326, 23.416], [6.178, 8.575, 23.83], [0.606, 10.327, 22.033], [5.816, 1.874, 18.304], [1.347, 8.416, 13.727], [6.172, 5.078, 23.828], [5.808, 10.46, 19.073], [8.614, 5.086, 23.769], [7.318, 9.519, 19.928], [3.225, 8.217, 16.457], [9.801, 1.877, 15.66], [4.268, 1.85, 19.862], [2.076, 6.822, 23.409], [6.056, 5.896, 18.436], [0.318, 0.065, 17.548], [4.736, 1.579, 22.308], [0.382, 4.312, 16.047], [6.174, 1.585, 23.831], [7.313, 7.656, 19.258], [2.248, 5.06, 19.527], [4.744, 8.573, 22.306], [8.898, 0.515, 16.87], [5.852, 10.329, 22.022], [5.388, 5.871, 14.511], [2.077, 3.326, 23.407], [5.859, 6.824, 22.008], [1.732, 3.074, 18.052], [5.59, 3.994, 17.566], [8.803, 3.307, 19.669], [7.116, 0.019, 11.278], [3.13, 5.086, 13.903], [1.959, 8.921, 19.691], [7.755, 5.048, 19.257], [4.542, 8.553, 20.271], [9.41, 6.398, 15.605], [8.578, 9.428, 15.814], [5.11, 3.153, 14.876], [1.832, 1.454, 16.067], [5.361, 0.447, 15.021], [5.946, 2.008, 11.272], [10.168, 6.229, 17.923], [2.4, 9.598, 14.916], [9.315, 4.874, 12.501], [0.032, 0.206, 10.898], [1.845, 7.069, 15.068], [7.019, 4.15, 13.704]]}, "structure_after_r2SCAN": {"cell_angstrom": [10.5, 10.5, 29.0], "elements": "Si Si Si O Si O Si O O O O Si Si Si Si O O Si O Si Si O O Si O Si O O Si O O Si O Si O Si Si O Si Si Si O O O O O O O O Si O O O O Si O O O O O O O O O O O O O O O O O O Hf Hf O O O O O O O O O Hf O O O O O O O O Hf O O O Hf O Hf O O Hf O Hf Hf Hf O O O Hf O O Hf Hf O O Hf O O Hf Hf O O O Hf Hf O O Hf Hf O Hf O O O O Hf Hf O O Hf O O O Ta Sr Sr O O O Sr O O Sr Sr O O O O Ta O Sr", "tags": "1011110001110111010111011010011010000100011100000101010010010000010101112111121121112221222121112212112211222222221122221121211112112121121212211111111111111111111", "positions_angstrom": [[3.335, 7.246, 11.099], [4.583, 10.281, 6.079], [5.748, 5.876, 10.908], [9.303, 0.178, 12.266], [4.196, 3.071, 16.007], [8.336, 4.047, 10.046], [7.96, 3.932, 8.465], [3.571, 0.845, 5.321], [2.392, 4.998, 7.583], [3.367, 3.025, 11.244], [5.968, 6.877, 9.643], [7.981, 8.566, 14.02], [2.43, 1.911, 5.838], [2.938, 10.128, 11.11], [4.836, 2.935, 10.476], [3.012, 0.494, 9.724], [4.439, 0.126, 7.682], [2.421, 2.024, 12.159], [9.932, 1.533, 7.337], [8.615, 5.25, 11.176], [9.23, 2.866, 15.805], [4.599, 6.535, 11.816], [4.771, 2.489, 8.86], [5.853, 6.567, 14.906], [5.219, 4.481, 10.355], [3.667, 1.329, 8.484], [3.154, 6.544, 9.656], [2.744, 3.464, 5.41], [8.448, 7.494, 6.636], [8.912, 2.476, 17.418], [3.404, 0.646, 12.281], [3.612, 7.319, 6.366], [2.101, 7.042, 12.089], [7.721, 10.218, 5.897], [0.664, 5.128, 5.717], [2.115, 6.365, 8.415], [6.062, 6.389, 8.105], [1.48, 9.599, 11.622], [2.249, 4.91, 5.958], [8.604, 1.15, 8.191], [9.87, 1.815, 5.734], [1.111, 1.624, 11.224], [7.176, 7.132, 14.054], [9.524, 8.177, 13.511], [9.361, 3.34, 5.396], [0.924, 1.578, 5.269], [7.606, 2.42, 8.006], [9.434, 7.773, 7.914], [8.337, 8.736, 5.595], [9.935, 7.456, 9.401], [4.711, 6.505, 7.244], [10.136, 8.912, 10.057], [7.852, 10.403, 7.51], [6.976, 9.622, 13.33], [9.651, 4.77, 6.14], [9.295, 4.494, 7.712], [0.706, 6.486, 9.153], [6.132, 10.405, 5.552], [3.072, 6.178, 5.31], [8.922, 6.606, 10.304], [4.128, 8.732, 5.78], [7.008, 7.414, 7.33], [8.808, 6.131, 5.805], [6.715, 4.896, 8.094], [2.352, 7.602, 7.376], [6.558, 6.074, 16.28], [8.712, 0.802, 5.154], [3.844, 8.81, 10.939], [2.51, 1.845, 7.465], [8.971, 0.863, 9.714], [7.076, 5.575, 11.733], [2.006, 2.557, 13.565], [8.373, 1.066, 23.357], [8.87, 6.122, 19.078], [3.313, 9.703, 19.142], [1.884, 6.509, 17.415], [6.642, 0.734, 16.472], [8.343, 2.817, 21.402], [1.631, 0.5, 19.455], [8.061, 3.688, 15.145], [0.689, 8.052, 23.43], [9.719, 4.356, 19.826], [3.847, 1.575, 16.664], [9.562, 7.986, 19.779], [4.498, 4.554, 21.887], [8.377, 8.058, 23.366], [8.34, 9.805, 21.41], [3.176, 9.385, 17.164], [5.618, 2.808, 21.59], [3.128, 1.059, 23.369], [8.346, 6.316, 21.401], [4.718, 7.761, 15.098], [0.373, 6.311, 21.601], [2.205, 2.428, 19.451], [8.301, 9.877, 18.488], [6.883, 1.962, 19.293], [3.129, 8.049, 23.357], [7.087, 6.307, 22.983], [4.257, 6.675, 17.591], [9.753, 4.562, 21.888], [9.651, 1.242, 19.787], [2.94, 4.121, 16.041], [7.082, 2.812, 22.983], [3.094, 6.288, 21.409], [3.001, 6.408, 19.211], [0.062, 9.721, 19.078], [9.753, 8.057, 21.9], [3.088, 9.811, 21.412], [3.089, 2.799, 21.403], [3.127, 4.545, 23.363], [9.754, 1.06, 21.895], [0.687, 1.06, 23.425], [0.684, 4.56, 23.421], [7.085, 9.809, 22.991], [1.19, 4.595, 17.223], [4.545, 5.004, 19.649], [0.366, 2.81, 21.604], [1.838, 9.806, 23.0], [5.938, 8.055, 23.414], [0.367, 9.807, 21.617], [5.518, 1.444, 17.954], [1.082, 8.151, 13.474], [5.932, 4.558, 23.412], [5.52, 9.993, 18.673], [8.374, 4.566, 23.354], [6.963, 9.009, 19.543], [2.955, 7.713, 16.161], [9.465, 1.348, 15.255], [4.001, 1.352, 19.499], [1.837, 6.302, 22.994], [5.803, 5.426, 18.042], [0.024, -0.408, 17.181], [4.497, 1.059, 21.893], [0.089, 3.75, 15.687], [5.935, 1.065, 23.416], [7.042, 7.147, 18.862], [1.969, 4.563, 19.175], [4.505, 8.053, 21.89], [8.572, 0.063, 16.574], [5.613, 9.809, 21.606], [5.192, 5.341, 14.135], [1.837, 2.806, 22.992], [5.619, 6.304, 21.592], [1.353, 2.594, 17.729], [5.298, 3.525, 17.189], [8.529, 2.809, 19.27], [7.002, -0.034, 11.181], [2.859, 4.853, 13.641], [1.744, 8.407, 19.302], [7.494, 4.534, 18.84], [4.344, 8.048, 19.861], [9.245, 5.806, 14.905], [8.235, 8.95, 15.576], [4.743, 2.644, 14.562], [1.486, 1.084, 15.733], [4.924, -0.081, 14.794], [5.885, 2.052, 11.285], [9.86, 5.711, 17.463], [2.192, 9.268, 14.601], [9.461, 4.922, 12.446], [-0.104, 0.164, 10.915], [1.5, 6.726, 14.752], [6.591, 3.531, 13.38]]}, "run_times": ["melt and quench of 2 cells with the learned potential PET-MAD, 64 runs (163 atoms): 2,571 to 5,003 s each on 4 vCPUs (AMD EPYC, Intel Xeon).", "r²SCAN relaxation, 128 runs (163 atoms): 130 to 856 s each on 16 vCPUs (AMD EPYC, Intel Xeon).", "HSE06 single point, 4 runs (163 atoms): 419 to 709 s each on 16 vCPUs (AMD EPYC, Intel Xeon)."]}